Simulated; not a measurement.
{"formula": "Hg2ZnTe3", "space_group": "Cc", "property": "point defect", "of": {"defect": "La on Hg's site", "site": ["Hg", "4a", 0, 0.0847, 0]}, "method": {"name": "DD-RSH-CAM supercell at one k-point, with the atoms held where r²SCAN+rVV10 left them after a search in PBEsol, and corrected for its size", "program": "VASP 6.6.1, with our DFT code for the band gap and the permittivities, and pydefect 0.10.1 for the correction", "known_error": "Seventeen donors' levels were 0.19 eV from measured ones on average, but the six deeper than 0.1 eV were 0.4 off and the worst 1.7."}, "notes": ["Charges from +1 to −1 were calculated, in a supercell of 48 atoms whose images lie 11.9 Å apart. There, at one mean-value k-point, away from Γ, VASP relaxed 13 defect structures with PBEsol, and then, with r²SCAN+rVV10, the best at each charge that the defect held. A relaxation stops, often at its first step in the second functional, once it is predicted to gain under 4 meV more in the first or 8 meV in the second, and that gain is counted. One that runs out of steps may have up to 50 meV left. The size correction (after Kumagai and Oba) uses a static permittivity of 16.3 to 16.6 by axis, from our DFT code's perturbation theory with r²SCAN. That functional gives this crystal a direct gap of only 0.23 eV, so the permittivity is a rough one, from a coarse k-mesh that avoids the points of high symmetry. Of two sites it is on the one that is lowest at a charge of +1, by 0.03 eV in PBEsol. Its other charges were started only there, and on another site its levels may differ.", "Where La has a partly filled d or f shell, its levels are less sure, since its structures and spins come from semilocal functionals, and a hybrid too can misplace such a shell.", "A shallow level's depth isn't the hybrid's own, since the model takes its mass and permittivity from the study in r²SCAN.", "The remaining notes are on the crystal's structure and ground state.", "With spin–orbit coupling a gap in r²SCAN+rVV10 is usually too narrow, so it needn't be nearer the real one than the gap without."], "caution": "Some of these results are doubtful; see the notes after them.", "values": {"host_band_gap_eV": 0.89, "stable_charges": [1, 0], "transition_levels": [{"charges": "+1/0", "above_valence_band_eV": 0.89, "below_conduction_band_eV": 0.0, "kind": "shallow donor"}]}, "structure": {"cell": {"a": 7.79, "b": 13.539, "c": 7.785, "beta": 109.25}, "sites": [["Hg", "4a", 0, 0.0847, 0], ["Hg", "4a", 0.0037, 0.2551, 0.4996], ["Zn", "4a", 0.0009, 0.42, 0.9984], ["Te", "4a", 0.1163, 0.4261, 0.3588], ["Te", "4a", 0.1212, 0.2603, 0.8824], ["Te", "4a", 0.1428, 0.0846, 0.3833]], "relaxed_in": "r²SCAN+rVV10", "starting_structure": "a calculated one from the Alexandria database"}, "ground_state": {"method": "r²SCAN+rVV10", "program": "our DFT code", "energy_above_hull_meV_per_atom": 5, "magnetic_order": "none"}, "notes_on_the_results": {"notes": ["Those differ slightly, which adds to the error of any difference between the runs, and can by itself fail a check.", "VASP then ran DD-RSH-CAM on two of the defect's structures and on the perfect cell, with the atoms held. Those are the states that were stable in r²SCAN or might become so, with any other spin that lay lowest in PBEsol but that neither of the two could hold, and the hybrid hasn't tested any other charge. The valence-band top is the perfect cell's highest level, moved by r²SCAN's step from its k-point to the true top, and the gap of 0.9 eV is DD-RSH-CAM's by our DFT code. Spin–orbit coupling is left out, and may narrow that gap by up to a few tenths of an eV. DD-RSH-CAM's share of exact exchange falls from 100% at short range to 8% at long range, which is the inverse of the crystal's electronic permittivity, and is half way between at 0.4 Å.", "As the Fermi level rises through the gap, the defect's charge goes from +1 to 0. (+1/0) is shallow: no deeper state of its electron was found, and a hydrogen-like model with a calculated band mass of 0.057 free-electron masses binds it by under 0.01 eV. No negative state was found to be stable in the gap.", "Counting from the valence-band top, the study from r²SCAN+rVV10's energies, in HSE06's gap of 0.7 eV, has (+1/0) shallow, under 0.01 eV from the conduction-band bottom by a hydrogen-like model.", "At a charge of +1, it has 6 Te at 3.10 to 3.52 Å, 1 Zn at 3.32 Å and 2 Hg at 3.35 Å, where Hg had 4 Te at 2.82 Å (of which 1 Te is now 4.42 Å away), and lies 2.2 Å off the site.", "At a charge of +1 it has moved so far that it is really an interstitial beside a vacancy. With so narrow a gap in r²SCAN the bands are far from parabolic, so the band mass is rough, and so is a shallow level's depth. Only the nearest neighbours are listed, so longer bonds may be left out.", "The remaining notes are on the crystal's structure and ground state.", "In r²SCAN+rVV10, a gap as narrow as this crystal's is often half the real one, or less."]}, "run_times": {"this_property": ["Our DFT code, r²SCAN DFPT permittivity and Born charges with their ground state (12 atoms, 108 k-points, 240-point k-mesh for the density and further k-points of its own for the field's response): 4.3 min on 16 vCPUs (AMD EPYC).", "Our DFT code, RPA@r²SCAN dielectric matrix at one q-point with its ground state (12 atoms, 1 k-point, 1,617 empty bands, 150 eV screening cutoff): 25 s on 16 vCPUs (AMD EPYC).", "Our DFT code, DD-RSH-CAM single point (12 atoms, 36 k-points): 4.1 min on 16 vCPUs (AMD EPYC).", "Our DFT code, DD-RSH-CAM's screened stand-in single point with band energies (12 atoms, 36 k-points, bands at 5 k-points): 5.8 min on 16 vCPUs (AMD EPYC).", "Our DFT code, r²SCAN single point, 2 runs (12 atoms): 32 s (3×3×3 k-mesh) and 72 s (108 k-points) on 4 vCPUs (Intel Xeon).", "Our DFT code, r²SCAN single point with band energies, 4 runs (12 atoms): from 21 s (60 k-points, bands at 4 k-points) to 75 s (4×4×4 k-mesh, bands at 94 k-points) on 4 vCPUs, summing to 2.6 min.", "Our DFT code, HSE06 single point (12 atoms, 36 k-points): 1.7 min on 16 vCPUs (AMD EPYC).", "Our DFT code, HSE06 single point with band energies (12 atoms, 36 k-points, bands at 5 k-points): 4.6 min on 16 vCPUs (Intel Xeon).", "Our DFT code, r²SCAN DFPT permittivity and Born charges with their ground state (12 atoms, 3×3×3 k-mesh): 14 min on 4 vCPUs (AMD EPYC 9R45).", "Our DFT code, r²SCAN DFPT Γ-point phonons with their ground state (12 atoms, 3×3×3 k-mesh): 3.7 min on one H100 GPU.", "pydefect, finite-size charge corrections, 16 runs: 2 to 4 s each on 4 vCPUs, summing to 49 s.", "Its runs, timed or not, include those on the perfect crystal, and the semilocal search for the defect's structures."]}}